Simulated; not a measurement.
{"formula": "BaCa3Zn3", "space_group": "R-3m", "property": "electric field gradients and quadrupole couplings", "method": {"name": "r²SCAN", "program": "dft", "known_error": "These runs use the DFT code's usual PAW data, as the ground state did."}, "notes": ["The gradients are for atoms at rest. Vzz is the tensor's principal value of largest size. A coupling is the size of eQVzz/h, for the isotope's tabulated quadrupole moment Q (Stone, IAEA, INDC(NDS)-0833, 2021).", "The gradients are those of the magnetic state, whose order, uneven filling of the orbitals or slight distortion can give a site a gradient or an asymmetry that the structure's symmetry forbids. Where it makes a site's atoms differ, the largest is given. An NQR line leaves out the hyperfine field of that order, which would split it."], "caution": "Some of these results are doubtful; see the notes after them.", "values": {"sites": {"Ba": {"Vzz_1e21_V_per_m2": 5.55, "asymmetry": 0.0, "isotope": "137Ba", "quadrupole_coupling_size_MHz": 31.6, "highest_NQR_line_MHz": 15.8}, "Ca": {"Vzz_1e21_V_per_m2": -1.45, "asymmetry": 0.69, "isotope": "43Ca", "quadrupole_coupling_size_MHz": 1.43, "highest_NQR_line_MHz": 0.291}, "Zn": {"Vzz_1e21_V_per_m2": 1.87, "asymmetry": 0.96, "Vzz_axis": "along c", "isotope": "67Zn", "quadrupole_coupling_size_MHz": 5.53, "highest_NQR_line_MHz": 1.47}}}, "structure": {"cell": {"a": 7.841, "c": 24.504}, "sites": [["Ba", "6c", 0, 0, 0.0761], ["Ca", "18h", 0.1674, 0.8326, 0.2332], ["Zn", "18h", 0.1135, 0.8865, 0.6664]], "relaxed_in": "r²SCAN", "starting_structure": "a calculated one from the Alexandria database"}, "ground_state": {"method": "r²SCAN", "program": "dft", "energy_above_hull_meV_per_atom": null, "magnetic_order": "ferromagnetic", "kind_of_order_is_decided_in_this_method": false}, "notes_on_the_results": {"notes": ["At Ba and Ca, a coarser mesh of k-points may change the gradient by up to a quarter, or by 0.04 × 10²¹ V/m² where it is small.", "Where the asymmetry is near 1, Vzz's sign and axis say little.", "The remaining notes are on the crystal's structure and ground state.", "The magnetic order is undecided, since no order with opposed spins was tried. DFT often gives a metal weak moments that the real one lacks, so this one's may not be real.", "We don't give the energy above the hull, which is in doubt."]}, "run_times": {"this_property": ["r²SCAN single point with electric field gradients (14 atoms, 448 k-points, spin-polarised): 3.7 min on 16 vCPUs (Intel Xeon).", "r²SCAN single point with electric field gradients on a coarser k-mesh as a check (14 atoms, 200 k-points, spin-polarised): 3.4 min on 4 vCPUs (Intel Xeon).", "Together these used 73 vCPU-minutes."]}}